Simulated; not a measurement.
{"formula": "Tl2CaO4", "space_group": "Cmcm", "property": "electronic permittivity and Born charges", "method": {"name": "HSE06 perturbation theory, with the ions held, on the structure from r²SCAN", "program": "dft", "known_error": "In our tests of HSE06 on 19 crystals without moments, the electronic permittivity was typically 2% from the measured one, and at worst 35% too low."}, "notes": ["The values leave out spin–orbit coupling."], "caution": "Some of these results are doubtful; see the notes after them.", "structure": {"cell": {"a": 3.335, "b": 11.074, "c": 10.51}, "sites": [["Tl", "8f", 0, 0.3655, 0.072], ["Ca", "4c", 0, 0.1089, 0.25], ["O", "4a", 0, 0, 0], ["O", "4c", 0, 0.4619, 0.25], ["O", "8f", 0, 0.2804, 0.617]], "relaxed_in": "r²SCAN", "starting_structure": "a measured one from the Crystallography Open Database"}, "values": {"electronic_permittivity": null, "refractive_index": null, "principal_refractive_indices": null, "birefringence": null, "reflectance_below_the_gap": null, "electronic_polarisability_Å3_per_formula_unit": null, "electronic_permittivity_tensor": null, "born_charges_e": null}, "ground_state": {"method": "r²SCAN", "program": "dft", "energy_above_hull_meV_per_atom": 0, "magnetic_order": "none"}, "notes_on_the_results": {"notes": ["The numbers that follow are only as calculated, and are too unsure to count as results. The response to a field didn't converge with the k-points of our usual mesh, and no finer one was run.", "Electronic permittivity ε∞, with the ions held: 5.23 along a, 5.30 along b and 5.26 along c, with a mean of 5.26. Well below the gap and above the vibrations, the mean gives a refractive index of 2.294, and the birefringence is 0.016.", "Born charges in e, as means over directions: Tl +3.62, Ca +2.52, O1 −2.78 (principal values −3.32, −3.29 and −1.71), O2 −2.35 (principal values −3.27, −2.03 and −1.76), O3 −2.32 (principal values −2.55, −2.47 and −1.93).", "Where the gap without exact exchange is narrow or closed, as it is here, HSE06's electronic permittivity can be far off.", "The structure's stability wasn't tested in HSE06. In r²SCAN a vibration at Γ is imaginary, at 47i cm⁻¹.", "The remaining notes are on the crystal's structure and ground state.", "In r²SCAN, a gap as narrow as this crystal's is often half the real one, or less."]}, "run_times": {"this_property": ["HSE06 single point (14 atoms, 48 k-points): 25 s on 16 vCPUs (Intel Xeon).", "HSE06 DFPT permittivity and Born charges with their ground state (14 atoms, 48 k-points): 17 min on 16 vCPUs (Intel Xeon).", "Together these used 4.6 vCPU-hours."]}}